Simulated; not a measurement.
{"formula": "Co2SiO4", "space_group": "Pnma", "property": "Bader charges", "method": {"name": "r²SCAN+U (U = 2.3 eV on Co), with Bader's analysis of the density", "program": "our DFT code", "known_error": "In our tests on over 100 crystals, our DFT code's and VASP's mean charges of an element differed by 0.01 e in the median, and by about 0.3 e at most, in perchlorates, where our DFT code's match a calculation with all the electrons."}, "notes": ["A Bader charge is not an oxidation state: in a salt it's usually smaller, and in an alloy it also counts how the atoms share the space.", "Our own script averages the atoms' charges, and gives any maximum of the density on a bond between two like atoms of a non-metal or metalloid to those atoms.", "The remaining notes are on the crystal's structure and ground state.", "In our tests on oxides, the gap in r²SCAN with a U missed measured ones by 0.5 eV on average, and was about as often too wide as too narrow.", "r²SCAN+U can choose the wrong magnetic order, or give one to a crystal that really has none."], "values": {"mean_charges_e": {"Co": 1.43, "Si": 3.3, "O": -1.54}, "mean_basin_volumes_Å3": {"Co": 9.5, "Si": 2.9, "O": 13.1}}, "structure": {"cell": {"a": 10.265, "b": 6.027, "c": 4.799}, "sites": [["Co", "4a", 0, 0, 0], ["Co", "4c", 0.2207, 0.25, 0.4899], ["Si", "4c", 0.4039, 0.25, 0.9274], ["O", "4c", 0.0507, 0.25, 0.716], ["O", "4c", 0.408, 0.25, 0.2652], ["O", "8d", 0.165, 0.5343, 0.2806]], "relaxed_in": "r²SCAN+U (U = 2.3 eV on Co)", "starting_structure": "a measured one from the Crystallography Open Database"}, "ground_state": {"method": "r²SCAN+U", "program": "our DFT code", "energy_above_hull_meV_per_atom": 0, "magnetic_order": "antiferromagnetic"}, "run_times": {"this_property": ["Our DFT code, r²SCAN+U single point with Bader charges (28 atoms, 120 k-points, spin-polarised): 70 s on 16 vCPUs (AMD EPYC)."]}}